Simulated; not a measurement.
{"formula": "NbNi12Ga3", "space_group": "P4/mmm", "property": "electric field gradients and quadrupole couplings", "method": {"name": "r²SCAN", "program": "our DFT code", "known_error": "In our tests on 74 crystals, none a known magnet or with a U, 83 quadrupole couplings lay typically 10% from the measured ones, but small ones can be far off, and in four salts with nearly degenerate d orbitals Fe's Mössbauer splittings were mostly 1.6 to 3 times too large."}, "notes": ["The gradients are for atoms at rest. Vzz is the tensor's principal value of largest size. A coupling is the size of eQVzz/h, for the isotope's tabulated quadrupole moment Q (Stone, IAEA, INDC(NDS)-0833, 2021). A site's number counts its element's sites in the structure's order.", "The gradients are those of the magnetic state, whose order, uneven filling of the orbitals or slight distortion can give a site a gradient or an asymmetry that the structure's symmetry forbids. Where it makes a site's atoms differ, the largest is given. An NQR line leaves out the hyperfine field of that order, which would split it."], "caution": "Some of these results are doubtful; see the notes after them.", "values": {"sites": {"Nb": {"Vzz_1e21_V_per_m2": 1.67, "asymmetry": 0.0, "isotope": "93Nb", "quadrupole_coupling_size_MHz": 12.9, "highest_NQR_line_MHz": 2.16}, "Ni1": {"Vzz_1e21_V_per_m2": -4.35, "asymmetry": 0.0, "isotope": "61Ni", "quadrupole_coupling_size_MHz": 17.0, "highest_NQR_line_MHz": 8.51}, "Ni2": {"Vzz_1e21_V_per_m2": -0.77, "asymmetry": 0.0, "isotope": "61Ni", "quadrupole_coupling_size_MHz": 3.03, "highest_NQR_line_MHz": 1.52}, "Ni3": {"Vzz_1e21_V_per_m2": -2.76, "asymmetry": 0.0, "isotope": "61Ni", "quadrupole_coupling_size_MHz": 10.8, "highest_NQR_line_MHz": 5.4}, "Ni4": {"Vzz_1e21_V_per_m2": -3.18, "asymmetry": 0.04, "isotope": "61Ni", "quadrupole_coupling_size_MHz": 12.4, "highest_NQR_line_MHz": 6.22}, "Ni5": {"Vzz_1e21_V_per_m2": -2.12, "asymmetry": 0.02, "isotope": "61Ni", "quadrupole_coupling_size_MHz": 8.31, "highest_NQR_line_MHz": 4.16}, "Ga1": {"Vzz_1e21_V_per_m2": 0.17, "asymmetry": 0.0, "Vzz_axis": "along c", "isotope": "69Ga", "quadrupole_coupling_size_MHz": 0.713, "highest_NQR_line_MHz": 0.356}, "Ga2": {"Vzz_1e21_V_per_m2": 0.27, "asymmetry": 0.0, "Vzz_axis": "along c", "isotope": "69Ga", "quadrupole_coupling_size_MHz": 1.1, "highest_NQR_line_MHz": 0.551}}}, "structure": {"cell": {"a": 3.576, "c": 14.137}, "sites": [["Nb", "1a", 0, 0, 0], ["Ni", "1c", 0.5, 0.5, 0], ["Ni", "1d", 0.5, 0.5, 0.5], ["Ni", "2h", 0.5, 0.5, 0.2529], ["Ni", "4i", 0, 0.5, 0.1287], ["Ni", "4i", 0, 0.5, 0.3768], ["Ga", "1b", 0, 0, 0.5], ["Ga", "2g", 0, 0, 0.2551]], "relaxed_in": "r²SCAN", "starting_structure": "a calculated one from the Materials Project"}, "ground_state": {"method": "r²SCAN", "program": "our DFT code", "energy_above_hull_meV_per_atom": 0, "magnetic_order": "ferromagnetic", "kind_of_order_is_decided_in_this_method": false}, "notes_on_the_results": {"notes": ["At Ga1, a coarser mesh of k-points changes the gradient by 12%.", "By Löwdin's projections, Ga1's p orbital along the axis of Vzz holds 0.86 electrons, and the two across it 0.88 each on average; Ga2's p orbital along the axis of Vzz holds 0.89 electrons, and the two across it 0.88 each on average. These counts move charge from anions to cations, so they compare only between sites with like neighbours, and to about 0.03 electron. In our tests an imbalance of under 0.2 electron followed the gradient poorly.", "The gradient at Ni1, Ni2, Ni3, Ni4 and Ni5 is less sure than the known error says. In our repeats of gradients over 0.3 × 10²¹ V/m² that passed our other checks, our DFT code's and VASP's sizes differed by over a quarter at 17 of 48 sites of Ni and 12 of 44 of Ir, against 4% of all others.", "At Nb, Ni1, Ni2, Ni3, Ni4 and Ni5, a coarser mesh of k-points may change the gradient by up to a quarter, or by 0.04 × 10²¹ V/m² where it is small.", "The remaining notes are on the crystal's structure and ground state.", "The magnetic order is undecided, since the lowest states are too close to rank with confidence. DFT often gives a metal weak moments that the real one lacks, so this one's may not be real."]}, "run_times": {"this_property": ["Our DFT code, r²SCAN single point with electric field gradients, 2 runs (16 atoms, spin-polarised): 52 s (484 k-points) and 2.2 min (972 k-points) on 16 vCPUs (Intel Xeon).", "Our DFT code, r²SCAN single point (16 atoms, 1,352 k-points, spin-polarised): 91 s on 16 vCPUs (AMD EPYC).", "Together these used 73 vCPU-minutes."]}}